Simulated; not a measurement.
{"material": "amorphous Al₄₂Si₃₆Hf₂₂ oxynitride with 21% N", "family": "amorphous high-κ oxides", "design": {"base": "Al", "second": "Si", "second_percent": 36, "third": "Hf", "third_percent": 22, "fourth": null, "fourth_percent": 0, "nitrogen": 21}, "nominal_atomic_percent": {"Al": 16.03, "Hf": 8.4, "N": 12.98, "O": 48.85, "Si": 13.74}, "method": "One cell of this glass, which learned potentials quenched from the melt and DFT then relaxed. One cell's values scatter about the glass's. Springs kept the hot anions from pairing. So fast a quench leaves more disorder than a real glass has, and the composition may really crystallise or unmix. VASP then calculated the cells in r²SCAN+rVV10 at one k-point, without spin. A cell counts as relaxed if no force is over 0.15 eV/Å. A learned potential proposes how the ions follow a strain or a field, and directions in which it slides are pinned. That can leave one cell's modulus a fifth too high. The moduli are Voigt's averages, an upper bound. Neighbours are counted within 1.32 times the cation's usual distance to its three nearest anions, and their means are over the cations. The mean bond length averages each kind of bond's median. The formation energy is from the elements' crystals and molecules, whose runs had their own cutoff and k-meshes, with no correction. The electrons' responses are plain r²SCAN's. The spectrum is of independent electrons on a finer mesh, with the empty bands raised by HSE06's shift. Tauc's line is fitted where α is 30,000 to 200,000 per cm, and no gap is given where it ends well below the cells' lowest transitions. The index is at 633 nm, from ε∞ in a finite field, with that spectrum's dispersion.", "check_against_measurements": {"summary": "Against measurements on dense films and bulk glasses of oxides and oxynitrides, this method's mean error, and its root-mean-square error in a change, were: density 1% low and 5% (45 cases); Young's modulus 18% low and 21% (29 cases); index 1% high and 3% (34 cases); dielectric constant κ 3% low and 37% (76 cases); Tauc gap 13% low and 23% (31 cases, and 1 with no value). Over amorphous materials of all sorts, they were 1% high and 2% for 50 bond lengths, and 1% high and 13% for 53 coordination numbers. No formation energy or thermal conductivity was compared.", "properties": {"density": {"bar": "met", "least_change_taken_as_resolved": "12%"}, "Young's modulus": {"bar": "missed, with an error in a change of 21% (23% among films), against a bar of 11% and 64% for predicting no change", "least_change_taken_as_resolved": "26%"}, "refractive index": {"bar": "missed, with an error in a change of 4.1% among films, against a bar of 3.5% and 19% for predicting no change", "least_change_taken_as_resolved": "7%"}, "dielectric constant κ": {"bar": "missed, with an error in a change of 37% (45% among films), against a bar of 15% and 90% for predicting no change", "least_change_taken_as_resolved": "57%"}, "Tauc gap": {"bar": "missed, with an error in a change of 23%, against a bar of 9% and 39% for predicting no change", "least_change_taken_as_resolved": "26%"}, "mean bond length": {"bar": "missed, with an error in a change of 2.7% among films, against a bar of 2% and 22% for predicting no change", "least_change_taken_as_resolved": "4%"}, "mean coordination number": {"bar": "missed, with an error in a change of 13% (15% among films), against a bar of 10% and 69% for predicting no change", "least_change_taken_as_resolved": "17%"}}}, "atoms_in_the_cell": {"Al": 17, "Hf": 8, "N": 13, "O": 50, "Si": 14}, "density_g_per_cm3": 4.405, "youngs_modulus_gpa": 131.69, "mean_coordination": 4.564, "mean_bond_length_angstrom": 1.845, "formation_energy_ev_per_atom": -2.784, "static_dielectric_constant": 9.288, "refractive_index": 1.81, "tauc_gap_ev": 4.949, "bulk_modulus_gpa": 96.418, "shear_modulus_gpa": 51.75, "electronic_dielectric_constant": 3.199, "hse06_gap_between_levels_at_gamma_ev": 4.757, "failures": [], "structure_from_the_learned_potential": {"cubic_cell_side_angstrom": 10.724, "positions_angstrom": {"Al": [[3.913, 8.655, 2.33], [9.307, 5.741, 8.048], [2.309, 1.692, 3.421], [4.676, 4.072, 0.868], [4.556, 10.348, 4.387], [2.933, 7.747, 10.039], [8.923, 9.758, 7.218], [8.973, 10.087, 0.769], [7.72, 1.723, 0.497], [8.418, 2.952, 8.552], [4.366, 4.344, 5.285], [1.932, 4.305, 7.074], [5.397, 7.049, 0.759], [8.073, 7.059, 5.225], [6.247, 10.612, 7.289], [4.291, 0.382, 1.017], [1.052, 5.447, 9.791]], "Hf": [[1.597, 9.802, 5.759], [4.407, 5.125, 8.74], [7.702, 1.814, 5.226], [1.409, 4.893, 2.161], [3.603, 1.355, 6.655], [10.077, 2.59, 3.333], [9.266, 9.644, 4.463], [0.026, 8.294, 10.112]], "N": [[2.434, 0.009, 7.526], [6.221, 4.102, 5.031], [7.81, 0.231, 6.358], [0.342, 4.43, 0.375], [3.94, 6.023, 4.796], [5.681, 3.505, 2.318], [5.092, 10.06, 2.301], [5.993, 1.12, 3.916], [2.853, 0.463, 4.744], [5.239, 1.27, 8.043], [10.637, 9.437, 1.127], [9.815, 1.896, 8.071], [7.754, 0.322, 1.639]], "O": [[10.415, 10.243, 6.122], [8.736, 3.144, 0.991], [7.417, 5.536, 3.005], [6.373, 7.16, 5.063], [9.152, 0.791, 10.363], [8.322, 5.625, 6.313], [5.681, 1.24, 0.251], [8.086, 3.092, 3.533], [8.121, 6.981, 8.539], [8.7, 8.671, 10.429], [9.098, 7.202, 3.715], [3.885, 2.863, 4.375], [7.694, 3.215, 6.964], [3.704, 1.674, 2.204], [5.218, 7.121, 2.547], [2.287, 4.8, 8.738], [4.603, 3.275, 9.91], [8.963, 5.937, 1.037], [3.751, 3.853, 6.899], [1.854, 9.045, 9.485], [4.947, 10.409, 6.107], [1.539, 6.89, 0.01], [1.498, 2.59, 6.757], [7.156, 2.414, 9.612], [6.32, 7.962, 10.391], [1.946, 7.89, 5.649], [3.1, 4.472, 1.385], [9.111, 0.868, 3.966], [8.823, 4.486, 9.41], [3.471, 0.171, 10.233], [7.391, 9.445, 3.715], [1.734, 6.504, 3.316], [10.087, 9.856, 8.642], [1.617, 5.289, 5.71], [3.9, 7.989, 0.695], [7.253, 9.43, 8.321], [10.637, 6.543, 8.911], [3.852, 6.965, 8.822], [10.527, 4.366, 7.419], [5.252, 5.486, 10.721], [10.056, 4.758, 3.04], [2.488, 9.708, 2.093], [4.151, 8.573, 4.18], [8.814, 8.374, 6.07], [0.814, 0.974, 2.593], [9.919, 2.702, 5.385], [0.468, 9.458, 3.801], [1.341, 3.216, 3.353], [6.02, 5.146, 7.595], [1.034, 0.822, 9.724]], "Si": [[0.93, 10.036, 2.322], [7.004, 4.623, 6.449], [7.508, 8.173, 9.384], [6.654, 10.551, 2.784], [10.603, 2.804, 6.866], [8.969, 5.93, 2.692], [6.833, 4.107, 3.406], [5.037, 7.149, 4.207], [2.284, 10.634, 9.197], [10.258, 0.717, 9.161], [2.27, 6.49, 4.87], [9.401, 4.476, 0.29], [4.919, 2.277, 3.208], [5.527, 1.966, 9.508]]}}, "structure_relaxed_by_dft": {"cubic_cell_side_angstrom": 10.713, "positions_angstrom": {"Al": [[3.908, 8.644, 2.325], [9.312, 5.739, 8.033], [2.301, 1.708, 3.421], [4.665, 4.062, 0.87], [4.538, 10.34, 4.371], [2.926, 7.729, 10.028], [8.922, 9.754, 7.211], [8.96, 10.077, 0.771], [7.691, 1.714, 0.492], [8.409, 2.946, 8.545], [4.353, 4.338, 5.29], [1.91, 4.307, 7.08], [5.396, 7.038, 0.758], [8.073, 7.06, 5.228], [6.237, 10.601, 7.262], [4.273, 0.38, 1.022], [1.054, 5.429, 9.79]], "Hf": [[1.597, 9.778, 5.756], [4.402, 5.104, 8.734], [7.7, 1.827, 5.231], [1.4, 4.903, 2.154], [3.575, 1.379, 6.634], [10.065, 2.585, 3.325], [9.253, 9.648, 4.461], [0.021, 8.268, 10.109]], "N": [[2.428, 10.713, 7.511], [6.217, 4.094, 5.031], [7.814, 0.232, 6.34], [0.326, 4.412, 0.373], [3.938, 6.015, 4.784], [5.666, 3.506, 2.328], [5.081, 10.056, 2.308], [5.984, 1.117, 3.913], [2.829, 0.463, 4.736], [5.221, 1.277, 8.014], [10.621, 9.42, 1.137], [9.813, 1.893, 8.065], [7.749, 0.326, 1.646]], "O": [[10.413, 10.238, 6.122], [8.668, 3.164, 0.979], [7.416, 5.528, 2.997], [6.373, 7.137, 5.066], [9.143, 0.797, 10.356], [8.33, 5.617, 6.304], [5.672, 1.244, 0.259], [8.086, 3.093, 3.537], [8.13, 6.984, 8.517], [8.69, 8.663, 10.419], [9.095, 7.205, 3.713], [3.874, 2.852, 4.387], [7.705, 3.218, 6.954], [3.693, 1.676, 2.203], [5.228, 7.119, 2.543], [2.292, 4.781, 8.745], [4.588, 3.266, 9.904], [8.952, 5.953, 1.026], [3.749, 3.845, 6.904], [1.842, 9.027, 9.489], [4.941, 10.417, 6.082], [1.534, 6.873, 0.033], [1.52, 2.574, 6.746], [7.14, 2.398, 9.584], [6.308, 7.954, 10.37], [1.942, 7.858, 5.677], [3.089, 4.477, 1.374], [9.106, 0.874, 3.97], [8.814, 4.488, 9.384], [3.479, 0.162, 10.212], [7.379, 9.429, 3.72], [1.73, 6.522, 3.307], [10.083, 9.837, 8.637], [1.63, 5.255, 5.684], [3.894, 7.968, 0.697], [7.249, 9.432, 8.306], [10.645, 6.533, 8.894], [3.846, 6.948, 8.81], [10.553, 4.358, 7.407], [5.252, 5.473, 0.0], [10.046, 4.759, 3.029], [2.497, 9.715, 2.08], [4.145, 8.563, 4.176], [8.814, 8.368, 6.071], [0.809, 0.978, 2.59], [9.918, 2.692, 5.38], [0.479, 9.455, 3.809], [1.337, 3.227, 3.338], [6.022, 5.136, 7.594], [1.041, 0.821, 9.724]], "Si": [[0.933, 10.025, 2.324], [7.003, 4.624, 6.443], [7.501, 8.172, 9.365], [6.646, 10.539, 2.784], [10.606, 2.787, 6.857], [8.962, 5.938, 2.685], [6.827, 4.103, 3.404], [5.037, 7.143, 4.205], [2.281, 10.611, 9.181], [10.252, 0.715, 9.158], [2.27, 6.477, 4.862], [9.375, 4.475, 0.286], [4.912, 2.27, 3.211], [5.51, 1.957, 9.492]]}}, "run_times": ["melt and quench on the learned potential PET-MAD-S 1.6 (with VASP's single points, to correct its pressure), 6 runs (97 to 102 atoms): 4,806 to 5,328 s each on 4 vCPUs (AMD EPYC).", "r²SCAN+rVV10 relaxation in VASP, 6 runs (97 to 102 atoms): 214 to 537 s each on 16 vCPUs (AMD EPYC, Intel Xeon).", "r²SCAN response to a field in VASP, 4 runs (100 to 102 atoms): 804 to 1,697 s each on 16 vCPUs (AMD EPYC, Intel Xeon).", "r²SCAN+rVV10 force constants in VASP, 4 runs (100 to 102 atoms): 404 to 548 s each on 16 vCPUs (AMD EPYC, Intel Xeon).", "r²SCAN+rVV10 elastic constants in VASP, 6 runs (97 to 102 atoms): 820 to 1,066 s each on 16 vCPUs (AMD EPYC, Intel Xeon).", "HSE06 levels in VASP, 4 runs (100 to 102 atoms): 183 to 215 s each on 16 vCPUs (AMD EPYC).", "r²SCAN optical spectrum in VASP, 4 runs (100 to 102 atoms): 332 to 666 s each on 16 vCPUs (AMD EPYC, Intel Xeon)."]}